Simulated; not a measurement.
{"formula": "BaCuSi2O6", "space_group": "I4_1/acd", "property": "band gap", "method": {"name": "HSE06, without phonons or spin–orbit coupling", "program": "dft", "known_error": "In our tests on nine magnetic oxides of copper, HSE06's gap was always wider than the measured one, by 1.4 eV on average."}, "notes": ["Excitations within a partly filled d shell can absorb light far below this gap.", "The remaining notes are on the crystal's structure and ground state.", "r²SCAN can choose the wrong magnetic order, or give one to a crystal that really has none."], "caution": "The crystal's structure or ground state is in some doubt; see the notes after the results.", "structure": {"origin_choice": 2, "cell": {"a": 9.97, "c": 22.554}, "sites": [["Ba", "16e", 0.2363, 0, 0.25], ["Cu", "16d", 0, 0.25, 0.0659], ["Si", "32g", 0.0014, 0.0258, 0.8746], ["O", "32g", 0.0326, 0.0593, 0.0667], ["O", "32g", 0.0349, 0.058, 0.6847], ["O", "32g", 0.1268, 0.122, 0.3578]], "relaxed_in": "r²SCAN", "starting_structure": "a measured one from the Crystallography Open Database"}, "values": {"band_gap_eV": 4.25, "gap_type": "direct", "valence_top_at": "Γ", "conduction_bottom_at": "Γ", "least_direct_gap_eV": 4.25, "sizes_of_the_largest_moments_within_atomic_spheres_μB": {"Cu": 0.74}}, "ground_state": {"method": "r²SCAN", "program": "dft", "energy_above_hull_meV_per_atom": 0, "band_gap_eV": 1.96, "magnetic_order": "antiferromagnetic"}, "notes_on_the_results": {"notes": ["The remaining notes are on the crystal's structure and ground state.", "In rougher runs, whose k-points may differ, another magnetic order lies only 1.5 meV per Cu above the one that is given, and has a gap in r²SCAN that is about 0.3 eV narrower."]}, "run_times": {"this_property": ["HSE06 single point with band energies (80 atoms, 9 k-points, bands at 3 k-points, spin-polarised): 1.9 min on 32 vCPUs (AMD EPYC)."]}}